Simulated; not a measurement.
{"formula": "Na3La2SmS6", "space_group": "C2/m", "property": "electric field gradients and quadrupole couplings", "method": {"name": "r²SCAN+rVV10", "program": "our DFT code", "known_error": "In our tests on 74 crystals, 83 quadrupole couplings of various elements lay typically 10% from the measured ones, and within 25% four times in five, though small ones can be far off."}, "notes": ["The gradients are for atoms at rest. Vzz is the tensor's principal value of largest size. A coupling is the size of eQVzz/h, for the isotope's tabulated quadrupole moment Q (Stone, IAEA, INDC(NDS)-0833, 2021). A site's number counts its element's sites in the structure's order.", "Any hyperfine field from the 4f moments of Sm is left out.", "The remaining notes are on the crystal's structure and ground state.", "Sm is calculated as trivalent, with its 4f electrons held in the core, so their moment and levels are left out. Its PAW file is pslibrary's, regenerated with an added f projector that was set by agreement with VASP.", "Sm's empty 4f level may really lie below the conduction band, and narrow the gap.", "The gap in r²SCAN+rVV10 is usually too narrow, unless a real 4f level lies inside it."], "values": {"sites": {"Na1": {"Vzz_1e21_V_per_m2": 0.26, "asymmetry": 0.25, "Vzz_axis": "towards a neighbouring S", "isotope": "23Na", "quadrupole_coupling_size_MHz": 0.648, "highest_NQR_line_MHz": 0.327}, "Na2": {"Vzz_1e21_V_per_m2": -0.129, "asymmetry": 0.54, "Vzz_axis": "towards a neighbouring S", "isotope": "23Na", "quadrupole_coupling_size_MHz": 0.325, "highest_NQR_line_MHz": 0.17}, "La": {"Vzz_1e21_V_per_m2": 4.8, "asymmetry": 0.06, "isotope": "139La", "quadrupole_coupling_size_MHz": 23.9, "highest_NQR_line_MHz": 5.12}, "Sm": {"Vzz_1e21_V_per_m2": null}, "S1": {"Vzz_1e21_V_per_m2": 0.7, "asymmetry": 0.01, "isotope": "33S", "quadrupole_coupling_size_MHz": 1.17, "highest_NQR_line_MHz": 0.587}, "S2": {"Vzz_1e21_V_per_m2": 0.72, "asymmetry": 0.21, "isotope": "33S", "quadrupole_coupling_size_MHz": 1.21, "highest_NQR_line_MHz": 0.609}}}, "structure": {"cell": {"a": 7.194, "b": 12.465, "c": 6.987, "beta": 110.08}, "sites": [["Na", "2a", 0, 0, 0], ["Na", "4g", 0, 0.3342, 0], ["La", "4h", 0, 0.1668, 0.5], ["Sm", "2d", 0, 0.5, 0.5], ["S", "4i", 0.2529, 0, 0.7365], ["S", "8j", 0.2423, 0.3371, 0.7382]], "relaxed_in": "r²SCAN+rVV10", "starting_structure": "a calculated one from the Alexandria database"}, "ground_state": {"method": "r²SCAN+rVV10", "program": "our DFT code", "energy_above_hull_meV_per_atom": 2, "magnetic_order_without_4f_moments": "none"}, "notes_on_the_results": {"notes": ["In 10²¹ V/m², Vzz comes out as +3.11 (asymmetry 0.18) at Sm. That isn't given as a value, since the 4f electrons are frozen as a round shell, which leaves out their own gradient."]}, "run_times": {"this_property": ["Our DFT code, r²SCAN+rVV10 single point with electric field gradients (12 atoms, 135 k-points): 11 s on 16 vCPUs (Intel Xeon)."]}}